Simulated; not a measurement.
{"formula": "BaSmCuS3", "space_group": "Cmcm", "property": "Seebeck coefficient against doping and temperature", "of": {"carriers": "holes"}, "method": {"name": "Boltzmann equation at a constant relaxation time, on HSE06's bands without spin–orbit coupling, as our own script fitted them to its levels and r²SCAN's", "program": "Our DFT code and BoltzTraP2 26.3.1", "known_error": "In our only tests with gaps over 1 eV in r²SCAN, on three oxides and TiCoSb, whose gaps reach 2.2 eV, it fell short of all 14 measured coefficients, typically by a third. Those tests were with spin–orbit coupling."}, "notes": ["BoltzTraP2 interpolated the bands from 184 k-points that symmetry leaves distinct, and misses further points near the edges by about 2 meV.", "Each mass is that of one parabolic band with as many holes and the same conductivity or Seebeck coefficient.", "The values without an axis are for grains of all orientations side by side.", "While one sign of carrier conducts, the coefficient depends on how the relaxation time changes with energy, and not on its length. The second set of values has scattering in proportion to the density of states, which in doped crystals missed measurements by more, nearly always falling short, and sometimes had the wrong sign.", "The highest power factor is sought among the dopings of 10¹⁷ to 10²¹ per cm³ that give the coefficient the carriers' own sign, and leave the Fermi level within 0.5 eV of the gap.", "Doping only moves the Fermi level in the static crystal's bands, which is crude at 10²¹ per cm³. Phonon drag and polarons are left out, and whether the crystal can be so doped or so heated isn't calculated.", "The remaining notes are on the crystal's structure and ground state.", "Sm is calculated as trivalent, with its 4f electrons held in the core, so their moment and levels are left out. Its PAW file is pslibrary's, regenerated with an added f projector that was set by agreement with VASP.", "Sm's empty 4f level may really lie below the conduction band, and narrow the gap.", "r²SCAN puts Cu's and Ag's filled d levels too high, so such a compound's gap is typically 0.6 to 1.1 eV too narrow, and can close."], "caution": "Some of these results are doubtful; see the notes after them.", "values": {"net_doping_per_cm3": [1e+18, 1e+19, 1e+20, 1e+21], "seebeck_coefficient_microvolt_per_K": {"300 K": [552, 358, 181, 60], "600 K": [662, 464, 272, 109], "900 K": [720, 522, 327, 148]}, "seebeck_coefficient_with_scattering_by_density_of_states_microvolt_per_K": {"300 K": [444, 255, 112, 17], "600 K": [572, 376, 191, 47], "900 K": [638, 440, 247, 78]}, "seebeck_coefficient_by_axis_microvolt_per_K": {"a": {"300 K": [538, 345, 174, 67], "600 K": [661, 464, 274, 123], "900 K": [730, 532, 338, 164]}, "b": {"300 K": [555, 361, 194, 61], "600 K": [674, 476, 283, 109], "900 K": [724, 526, 329, 142]}, "c": {"300 K": [567, 370, 182, 51], "600 K": [655, 457, 262, 92], "900 K": [707, 508, 312, 130]}}, "conductivity_over_relaxation_time_1e18_per_ohm_m_s": {"300 K": [0.027, 0.27, 2.6, 22], "600 K": [0.024, 0.24, 2.3, 19], "900 K": [0.02, 0.2, 2.0, 17]}, "conductivity_over_relaxation_time_by_axis_1e18_per_ohm_m_s": {"a": {"300 K": [0.035, 0.35, 3.2, 25], "600 K": [0.029, 0.29, 2.8, 24], "900 K": [0.025, 0.25, 2.4, 22]}, "b": {"300 K": [0.017, 0.17, 1.6, 16], "600 K": [0.016, 0.16, 1.6, 14], "900 K": [0.014, 0.14, 1.4, 12]}, "c": {"300 K": [0.03, 0.3, 3.1, 24], "600 K": [0.027, 0.27, 2.6, 20], "900 K": [0.021, 0.21, 2.1, 16]}}, "fermi_level_below_the_valence_band_top_eV": {"300 K": [-0.09, -0.03, 0.05, 0.19], "600 K": [-0.25, -0.13, -0.01, 0.17], "900 K": [-0.45, -0.27, -0.08, 0.13]}, "conductivity_mass_in_electron_masses": {"300 K": [1.0, 1.0, 1.1, 1.3], "600 K": [1.2, 1.2, 1.2, 1.5], "900 K": [1.4, 1.4, 1.4, 1.7]}, "seebeck_mass_in_electron_masses": {"300 K": [1.6, 1.6, 1.8, 2.0], "600 K": [1.8, 1.8, 1.9, 2.0], "900 K": [1.9, 1.9, 1.9, 2.0]}, "highest_power_factor_over_relaxation_time_1e10_W_per_m_K2_s": {"300 K": 9.5, "600 K": 25, "900 K": 37}, "doping_at_that_power_factor_per_cm3": {"300 K": 2e+20, "600 K": 5e+20, "900 K": 8e+20}, "seebeck_coefficient_at_that_power_factor_microvolt_per_K": {"300 K": 124, "600 K": 147, "900 K": 166}, "gap_of_these_bands_eV": 2.06}, "structure": {"cell": {"a": 4.057, "b": 13.561, "c": 10.436}, "sites": [["Ba", "4c", 0, 0.2557, 0.25], ["Sm", "4a", 0, 0, 0], ["Cu", "4c", 0, 0.5317, 0.25], ["S", "4c", 0, 0.9331, 0.25], ["S", "8f", 0, 0.367, 0.5693]], "relaxed_in": "r²SCAN", "starting_structure": "a calculated one from the Open Quantum Materials Database"}, "ground_state": {"method": "r²SCAN", "program": "our DFT code", "energy_above_hull_meV_per_atom": 0, "magnetic_order_without_4f_moments": "none"}, "notes_on_the_results": {"notes": ["The bands are r²SCAN's, corrected by a fit to HSE06's own levels at 79 k-points. Near the edges the fit misses a point that is left out of it by about 11 meV, on average.", "The bands have a gap of 2.06 eV, against a gap of 1.37 eV in r²SCAN. The 4f electrons of Sm are held in the core. That leaves out their moments, which would scatter the carriers, and their levels, which may lie in the gap and trap them.", "Within 0.3 eV of their top, the valence bands have maxima at Γ (one valley), at Γ (one valley, 0.03 eV lower), at Γ (one valley, 0.10 eV lower) and at the zone-boundary point k = (0, 0, 0.5) (one valley, 0.28 eV lower). Here k is in the reciprocal axes of the conventional cell. Near the valence band's top the fit misses one of HSE06's own levels by 31 meV, so a valley there may be only the fit's, and the holes' masses and coefficients may be well off. Valleys with a barrier of under 15 meV between them count as one.", "These bands leave out spin–orbit coupling, which our DFT code can't give with the PAW files that we made to hold 4f in the core. It would change the coefficient wherever it splits or moves a band's edge. In VASP's r²SCAN, the bands have a gap of 1.37 eV with it, and a gap of 1.38 eV without.", "The remaining notes are on the crystal's structure and ground state.", "Learned potentials relaxed some other structures of this formula and put them higher, and DFT didn't calculate them, so one may still be lower."]}, "run_times": {"this_property": ["Our DFT code, r²SCAN single point with band energies, 3 runs (12 atoms, 48 k-points): from 17 s (bands at 11 k-points) to 23 s (bands at 34 k-points) on 4 vCPUs (Intel Xeon), summing to 58 s.", "Our DFT code, r²SCAN single point with band energies, 2 runs (12 atoms, 48 k-points): 10 s (bands at 83 k-points) and 13 s (bands at 90 k-points) on 16 vCPUs (Intel Xeon).", "Gaussian-process model of a hybrid's correction to the bands, 4 runs: 2 to 3 s each on 4 vCPUs, summing to 10 s.", "Our DFT code, HSE06 single point with band energies, 3 runs (12 atoms, 24 k-points, light settings): from 2.9 min (bands at 20 k-points) to 4.6 min (bands at 28 k-points) on 16 vCPUs (Intel Xeon), summing to 11 min.", "BoltzTraP2, band interpolation and Boltzmann transport (12 atoms, 9 bands, 184 irreducible k-points): 3 s on 4 vCPUs (AMD EPYC).", "BoltzTraP2, band interpolation and search for valleys (12 atoms, 9 bands, 184 irreducible k-points): 2 s on 4 vCPUs (AMD EPYC).", "Together these used 3.0 vCPU-hours."]}}